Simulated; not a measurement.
{"formula": "HfTi6Sn4", "space_group": "R-3m", "property": "a calculation that gave no result", "of": {"calculation": "a Mössbauer calculation", "settings": {"element": "Sn"}}, "method": {"name": "a Mössbauer calculation, for the crystal as relaxed in r²SCAN", "program": "dft"}, "notes": ["The remaining notes are on the crystal's structure and ground state.", "r²SCAN can give a metal moments that are too large, or that the real one lacks, and can choose the wrong order."], "caution": "The crystal's structure or ground state is in some doubt; see the notes after the results.", "structure": {"cell": {"a": 5.727, "c": 22.515}, "sites": [["Hf", "3a", 0, 0, 0], ["Ti", "18h", 0.1622, 0.8378, 0.439], ["Sn", "6c", 0, 0, 0.1259], ["Sn", "6c", 0, 0, 0.332]], "relaxed_in": "r²SCAN", "starting_structure": "a calculated one from the Open Quantum Materials Database"}, "ground_state": {"method": "r²SCAN", "program": "dft", "energy_above_hull_meV_per_atom": 14, "magnetic_order": "antiferromagnetic", "kind_of_order_is_decided_in_this_method": false}, "notes_on_the_results": {"notes": ["The electrons settled in another state when they were calculated again.", "The remaining notes are on the crystal's structure and ground state.", "The magnetic order is undecided, since the lowest states are too close to rank with confidence."]}, "run_times": {"this_calculation": ["r²SCAN single point with electric field gradients, 3 runs (22 atoms, 578 k-points, spin-polarised): 3.4 to 5.0 min each on 16 vCPUs (AMD EPYC), summing to 12 min."]}}